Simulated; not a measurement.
{"material": "Sb(0001) on LiGaO₂(100) (β-NaFeO₂ structure)", "family": "metal films on oxides and halides", "design": {"metal": "Sb(0001)", "substrate": "LiGaO2(100)"}, "interface": "Sb(0001) on LiGaO₂(100) (β-NaFeO₂ structure)", "metal_structure": "α-arsenic", "model": "A clean film on a clean face, at 0 K. It is strained to a common cell with at least six of its atoms to a layer, and never to a smaller one or a multiple of that, even where the two lattices match, so it usually meets the face at many different sites. The work of adhesion is the work to part them, or twice the metal's surface energy if that is less. The contact angle follows from it by the Young–Dupré equation.", "method": "r²SCAN+rVV10 with PAW, in the DFT code. The learned potential PET-MAD searched for the face's reconstruction and the film's placing, and DFT relaxed the lowest that it found, with the ceramic's lower half held and the film's outer layers rigid. There is no dipole correction. The search had left different reconstructions on the slab's top and its underside, and the film was laid on each. The first is the top's, and the second is the underside's, copied to the top. The work is counted from the more stable interface, which is the second, to the lower of the two bare slabs and of the two free films. The structures, the distances and the work before the sides relax are that interface's. The ceramic's surface energy is that of a slab with the lower of those two reconstructions on both sides, by r²SCAN+rVV10, with its own PAW datasets and a smooth cutoff centred on 540 eV. Each material's crystal, the ceramic's surface energy and the metal's were calculated once beforehand, and aren't among this design's timed runs. The crystals are from the DFT code, and a surface energy whose method isn't given above is from the DFT code.", "check_against_measurements": {"summary": "The work of adhesion was compared with published wetting, mostly read at second hand (Harding 1970, Ogino 1973, Li 1992, Gladkikh 2015, and others). Nearly all is of liquid drops, whose works were divided by 0.78, the median ratio of the liquids' measured tensions to the calculated surface energies. On 46 pairs, changes were 0.73 J/m² off, against 0.84 for predicting none, but changes of substrate alone were no better than predicting none, and Fe, Co and Ni on silica came out about 1 J/m² too low. So the least change is supported only for a change of metal. A single contact angle, fitted to all pairs, does better, at 0.60. Pairs that reacted in the laboratory were left out, though some are allowed here, such as Ti on MgO. The angle was not scored, and the height and the barrier are unchecked. Three pairs that were found later, on Y₂O₃ and BaTiO₃, were missed by 0.4 to 0.6 J/m², and leave those figures nearly as they are. Only 16 of the listed crystals were compared, so the rest are unchecked, as are films of Sb, Bi and compounds.", "properties": {"work of adhesion": {"bar": "missed, with an error in a change of 0.73 J/m² where at most 0.45 was allowed, and 73% of signs right where 80% were needed", "least_change_taken_as_resolved": "0.8 J/m²"}}, "failed": {"a work of adhesion's change between two substrates": "an error in a change of 0.68 J/m², against a bar of 0.45 and 0.60 for predicting no change"}}, "caution": "Some of these results are doubtful; see the notes after them.", "work_of_adhesion_J_per_m2": 0.28, "work_to_part_J_per_m2": 0.28, "work_to_part_before_sides_relax_J_per_m2": 0.29, "work_to_part_by_PET_MAD_J_per_m2": 0.15, "given_back_as_sides_relax_J_per_m2": {"film": 0.0, "ceramic": 0.0}, "contact_angle_degrees": 93, "metal_surface_energy_J_per_m2": 0.3, "ceramic_surface_energy_mean_of_both_faces_J_per_m2": 0.98, "first_layer_above_highest_ceramic_atom_angstrom": null, "first_layer_to_nearest_ceramic_atom": null, "in_the_top_angstrom_of_a_cell_of_the_bare_face": "4 O, 2 Li and 2 Ga, for the reconstruction under the film", "area_angstrom2": 126.3, "film_principal_strains": [0.0458, -0.0695], "angle_as_laid_between_film_shortest_in_plane_bond_and_face_shortest_repeat_degrees": 10.3, "k_mesh": [3, 2, 1], "electron_barrier_with_HSE06_edges_eV": 1.68, "ceramic_HSE06_gap_on_its_mesh_eV": 5.14, "barrier_range_over_the_middle_atoms_eV": 1.5, "barrier_definition": "The bulk's HSE06 conduction edge, lined up on the electrostatic potential at the slab's middle atoms, less the slab's r²SCAN+rVV10 Fermi level. The range is the span of those atoms' line-ups. That span is between single sites of a thin, relaxed slab, and isn't the mean's error. In 173 test designs the innermost atoms alone moved the mean by at most about 0.25 eV.", "crystals": ["LiGaO₂ is indexed in Pna21, with a = 5.373 Å, b = 6.331 Å, c = 4.986 Å, as DFT relaxed it. It started from the Crystallography Open Database's entry 1526802, which PET-MAD relaxed first.", "Sb is indexed in R-3m, with a = 4.328 Å, c = 11.344 Å, as DFT relaxed it. It started from the Crystallography Open Database's entry 9009655, which PET-MAD relaxed first."], "structure_relaxed_by_PET_MAD": {"cell_angstrom": [[-6.331, 4.986, 0.0], [-12.663, -9.973, 0.0], [0.0, 0.0, 32.174]], "elements": ["O", "O", "O", "O", "Ga", "Ga", "Ga", "Ga", "Li", "Li", "Li", "Li", "O", "O", "O", "O", "O", "O", "O", "O", "Li", "Li", "Li", "Li", "Ga", "Ga", "Ga", "Ga", "O", "O", "O", "O", "O", "O", "O", "O", "Ga", "Ga", "Ga", "Ga", "Li", "Li", "Li", "Li", "O", "O", "O", "O", "O", "O", "O", "O", "Li", "Li", "Li", "Li", "Ga", "Ga", "Ga", "Ga", "O", "O", "O", "O", "O", "O", "O", "O", "Ga", "Ga", "Ga", "Ga", "Li", "Li", "Li", "Li", "O", "O", "O", "O", "O", "O", "O", "O", "Li", "Li", "Li", "Li", "Ga", "Ga", "Ga", "Ga", "O", "O", "O", "O", "O", "O", "O", "O", "Ga", "Ga", "Ga", "Ga", "Li", "Li", "Li", "Li", "O", "O", "O", "O", "O", "O", "O", "O", "Li", "Li", "Li", "Li", "Ga", "Ga", "Ga", "Ga", "O", "O", "O", "O", "Sb", "Sb", "Sb", "Sb", "Sb", "Sb", "Sb", "Sb", "Sb", "Sb", "Sb", "Sb", "Sb", "Sb", "Sb", "Sb", "Sb", "Sb", "Sb", "Sb", "Sb", "Sb", "Sb", "Sb", "Sb", "Sb", "Sb", "Sb", "Sb", "Sb", "Sb", "Sb", "Sb", "Sb", "Sb", "Sb", "Sb", "Sb", "Sb", "Sb", "Sb", "Sb", "Sb", "Sb", "Sb", "Sb", "Sb", "Sb"], "positions_angstrom": [[-8.732, -4.344, 5.5], [-15.063, -4.344, 5.5], [-2.401, 0.642, 5.5], [-8.732, 0.642, 5.5], [-10.302, -4.935, 6.17], [-16.633, -4.935, 6.17], [-3.971, 0.051, 6.17], [-10.302, 0.051, 6.17], [-5.618, -2.471, 5.519], [-11.949, -2.471, 5.519], [-11.949, -7.458, 5.519], [-5.618, 2.515, 5.519], [-11.888, -4.318, 5.578], [-11.888, -9.304, 5.578], [-5.557, 0.669, 5.578], [-5.557, -4.318, 5.578], [-7.142, -1.802, 6.207], [-13.473, -1.802, 6.207], [-13.473, -6.788, 6.207], [-7.142, 3.185, 6.207], [-15.003, -2.483, 5.521], [-15.003, -7.469, 5.521], [-8.672, 2.503, 5.521], [-8.672, -2.483, 5.521], [-7.151, -4.99, 6.258], [-13.483, -4.99, 6.258], [-0.82, -0.004, 6.258], [-7.151, -0.004, 6.258], [-10.323, -1.801, 6.326], [-10.323, -6.787, 6.326], [-16.655, -6.787, 6.326], [-3.992, -1.801, 6.326], [-7.202, -4.408, 8.069], [-13.533, -4.408, 8.069], [-0.87, 0.578, 8.069], [-7.202, 0.578, 8.069], [-10.301, -2.41, 8.057], [-10.302, -7.396, 8.057], [-3.97, 2.577, 8.057], [-3.97, -2.41, 8.057], [-7.119, -2.441, 7.984], [-13.45, -2.441, 7.984], [-13.45, -7.427, 7.984], [-7.119, 2.545, 7.984], [-10.231, -4.308, 8.064], [-16.563, -4.308, 8.064], [-3.9, 0.679, 8.064], [-10.231, 0.679, 8.064], [-8.775, -1.822, 8.901], [-8.775, -6.808, 8.901], [-15.106, -6.808, 8.901], [-2.444, -1.822, 8.901], [-11.876, -4.936, 8.96], [-18.207, -4.936, 8.96], [-5.544, 0.05, 8.96], [-11.876, 0.05, 8.96], [-8.699, -4.957, 8.968], [-15.03, -4.957, 8.968], [-2.368, 0.029, 8.968], [-8.699, 0.029, 8.968], [-11.798, -1.914, 9.004], [-11.798, -6.9, 9.004], [-5.466, 3.073, 9.004], [-5.466, -1.914, 9.004], [-8.666, -4.412, 10.729], [-14.999, -4.409, 10.728], [-2.335, 0.573, 10.729], [-8.665, 0.571, 10.73], [-11.811, -2.456, 10.768], [-11.81, -7.443, 10.764], [-5.477, 2.524, 10.762], [-5.48, -2.462, 10.764], [-8.758, -2.433, 10.765], [-15.089, -2.432, 10.762], [-15.087, -7.42, 10.758], [-8.756, 2.551, 10.761], [-11.958, -4.304, 10.798], [-11.956, -9.291, 10.796], [-5.624, 0.676, 10.797], [-5.625, -4.31, 10.798], [-7.034, -1.814, 11.683], [-13.368, -1.811, 11.686], [-13.37, -6.793, 11.671], [-7.035, 3.175, 11.669], [-10.297, -4.924, 11.771], [-16.627, -4.926, 11.772], [-3.965, 0.056, 11.772], [-10.295, 0.061, 11.777], [-7.146, -4.897, 11.651], [-13.478, -4.892, 11.651], [-0.812, 0.088, 11.646], [-7.143, 0.085, 11.65], [-10.353, -1.908, 11.715], [-10.351, -6.891, 11.707], [-4.018, 3.077, 11.7], [-4.02, -1.916, 11.708], [-7.151, -4.29, 13.385], [-13.486, -4.281, 13.386], [-13.484, -9.27, 13.379], [-7.152, 0.695, 13.384], [-10.308, -2.494, 13.523], [-10.311, -7.476, 13.515], [-3.976, 2.49, 13.507], [-3.974, -2.499, 13.516], [-5.51, 0.022, 14.244], [-11.847, 0.021, 14.231], [-11.849, -4.965, 14.216], [-18.171, -4.968, 14.225], [-10.308, -4.291, 13.555], [-16.637, -4.287, 13.552], [-3.973, 0.692, 13.554], [-10.301, 0.689, 13.566], [-8.7, -1.832, 14.198], [-8.711, -6.804, 14.195], [-15.039, -6.797, 14.171], [-2.365, -1.819, 14.169], [-8.766, -4.954, 14.217], [-15.101, -4.949, 14.215], [-2.43, 0.03, 14.193], [-8.758, 0.02, 14.21], [-13.456, -2.432, 13.572], [-13.456, -7.42, 13.549], [-7.113, 2.544, 13.549], [-7.113, -2.441, 13.569], [-11.892, -1.854, 14.297], [-11.9, -6.836, 14.272], [-5.557, 3.13, 14.269], [-5.552, -1.857, 14.289], [-20.346, 1.656, 17.323], [-17.2, -0.824, 17.342], [-18.004, -5.164, 17.378], [-21.151, -2.732, 17.34], [-21.983, -7.07, 17.345], [-25.114, -4.551, 17.377], [-25.905, -8.922, 17.355], [-29.091, -6.414, 17.33], [-21.888, -0.383, 18.852], [-18.738, -2.846, 18.902], [-25.882, -2.227, 18.874], [-22.694, -4.743, 18.901], [-23.5, -9.102, 18.903], [-26.666, -6.592, 18.86], [-14.769, -1.001, 18.853], [-17.94, 1.504, 18.871], [-12.224, -1.005, 21.382], [-15.39, 1.488, 21.382], [-16.182, -2.875, 21.382], [-19.347, -0.382, 21.382], [-20.139, -4.745, 21.382], [-23.304, -2.252, 21.382], [-24.096, -6.615, 21.382], [-27.261, -4.122, 21.382], [-20.139, 1.903, 22.892], [-16.973, -0.59, 22.892], [-17.764, -4.953, 22.892], [-20.93, -2.46, 22.892], [-21.722, -6.823, 22.892], [-24.887, -4.33, 22.892], [-25.679, -8.693, 22.892], [-28.844, -6.199, 22.892], [-21.722, -0.174, 25.163], [-18.556, -2.668, 25.163], [-25.679, -2.044, 25.163], [-22.513, -4.537, 25.163], [-23.304, -8.9, 25.163], [-26.47, -6.407, 25.163], [-14.599, -0.798, 25.163], [-17.764, 1.696, 25.163], [-12.224, -1.005, 26.674], [-15.39, 1.488, 26.674], [-16.182, -2.875, 26.674], [-19.347, -0.382, 26.674], [-20.139, -4.745, 26.674], [-23.304, -2.252, 26.674], [-24.096, -6.615, 26.674], [-27.261, -4.122, 26.674]]}, "structure_relaxed_by_DFT": {"cell_angstrom": [[-6.331, 4.986, 0.0], [-12.663, -9.973, 0.0], [0.0, 0.0, 32.174]], "elements": ["O", "O", "O", "O", "Ga", "Ga", "Ga", "Ga", "Li", "Li", "Li", "Li", "O", "O", "O", "O", "O", "O", "O", "O", "Li", "Li", "Li", "Li", "Ga", "Ga", "Ga", "Ga", "O", "O", "O", "O", "O", "O", "O", "O", "Ga", "Ga", "Ga", "Ga", "Li", "Li", "Li", "Li", "O", "O", "O", "O", "O", "O", "O", "O", "Li", "Li", "Li", "Li", "Ga", "Ga", "Ga", "Ga", "O", "O", "O", "O", "O", "O", "O", "O", "Ga", "Ga", "Ga", "Ga", "Li", "Li", "Li", "Li", "O", "O", "O", "O", "O", "O", "O", "O", "Li", "Li", "Li", "Li", "Ga", "Ga", "Ga", "Ga", "O", "O", "O", "O", "O", "O", "O", "O", "Ga", "Ga", "Ga", "Ga", "Li", "Li", "Li", "Li", "O", "O", "O", "O", "O", "O", "O", "O", "Li", "Li", "Li", "Li", "Ga", "Ga", "Ga", "Ga", "O", "O", "O", "O", "Sb", "Sb", "Sb", "Sb", "Sb", "Sb", "Sb", "Sb", "Sb", "Sb", "Sb", "Sb", "Sb", "Sb", "Sb", "Sb", "Sb", "Sb", "Sb", "Sb", "Sb", "Sb", "Sb", "Sb", "Sb", "Sb", "Sb", "Sb", "Sb", "Sb", "Sb", "Sb", "Sb", "Sb", "Sb", "Sb", "Sb", "Sb", "Sb", "Sb", "Sb", "Sb", "Sb", "Sb", "Sb", "Sb", "Sb", "Sb"], "positions_angstrom": [[-8.732, -4.344, 5.5], [-15.063, -4.344, 5.5], [-2.401, 0.642, 5.5], [-8.732, 0.642, 5.5], [-10.302, -4.935, 6.17], [-16.633, -4.935, 6.17], [-3.971, 0.051, 6.17], [-10.302, 0.051, 6.17], [-5.618, -2.471, 5.519], [-11.949, -2.471, 5.519], [-11.949, -7.458, 5.519], [-5.618, 2.515, 5.519], [-11.888, -4.318, 5.578], [-11.888, -9.304, 5.578], [-5.557, 0.669, 5.578], [-5.557, -4.318, 5.578], [-7.142, -1.802, 6.207], [-13.473, -1.802, 6.207], [-13.473, -6.788, 6.207], [-7.142, 3.185, 6.207], [-15.003, -2.483, 5.521], [-15.003, -7.469, 5.521], [-8.672, 2.503, 5.521], [-8.672, -2.483, 5.521], [-7.151, -4.99, 6.258], [-13.483, -4.99, 6.258], [-0.82, -0.004, 6.258], [-7.151, -0.004, 6.258], [-10.323, -1.801, 6.326], [-10.323, -6.787, 6.326], [-16.655, -6.787, 6.326], [-3.992, -1.801, 6.326], [-7.202, -4.408, 8.069], [-13.533, -4.408, 8.069], [-0.87, 0.578, 8.069], [-7.202, 0.578, 8.069], [-10.301, -2.41, 8.057], [-10.302, -7.396, 8.057], [-3.97, 2.577, 8.057], [-3.97, -2.41, 8.057], [-7.119, -2.441, 7.984], [-13.45, -2.441, 7.984], [-13.45, -7.427, 7.984], [-7.119, 2.545, 7.984], [-10.231, -4.308, 8.064], [-16.563, -4.308, 8.064], [-3.9, 0.679, 8.064], [-10.231, 0.679, 8.064], [-8.775, -1.822, 8.901], [-8.775, -6.808, 8.901], [-15.106, -6.808, 8.901], [-2.444, -1.822, 8.901], [-11.876, -4.936, 8.96], [-18.207, -4.936, 8.96], [-5.544, 0.05, 8.96], [-11.876, 0.05, 8.96], [-8.699, -4.957, 8.968], [-15.03, -4.957, 8.968], [-2.368, 0.029, 8.968], [-8.699, 0.029, 8.968], [-11.798, -1.914, 9.004], [-11.798, -6.9, 9.004], [-5.466, 3.073, 9.004], [-5.466, -1.914, 9.004], [-8.666, -4.404, 10.721], [-14.998, -4.403, 10.721], [-2.334, 0.579, 10.723], [-8.665, 0.579, 10.723], [-11.816, -2.461, 10.767], [-11.814, -7.448, 10.764], [-5.483, 2.519, 10.761], [-5.486, -2.466, 10.763], [-8.758, -2.431, 10.772], [-15.088, -2.43, 10.77], [-15.086, -7.417, 10.766], [-8.756, 2.554, 10.768], [-11.961, -4.308, 10.789], [-11.961, -9.295, 10.789], [-5.629, 0.672, 10.789], [-5.63, -4.314, 10.789], [-7.042, -1.814, 11.664], [-13.376, -1.81, 11.666], [-13.375, -6.792, 11.654], [-7.041, 3.176, 11.652], [-10.298, -4.924, 11.768], [-16.629, -4.927, 11.768], [-3.968, 0.054, 11.77], [-10.3, 0.059, 11.774], [-7.149, -4.9, 11.65], [-13.48, -4.894, 11.65], [-0.815, 0.086, 11.649], [-7.147, 0.082, 11.649], [-10.355, -1.903, 11.699], [-10.353, -6.887, 11.694], [-4.021, 3.079, 11.686], [-4.024, -1.911, 11.692], [-7.156, -4.285, 13.376], [-13.487, -4.277, 13.378], [-13.49, -9.265, 13.377], [-7.158, 0.699, 13.376], [-10.314, -2.484, 13.514], [-10.315, -7.468, 13.509], [-3.981, 2.499, 13.5], [-3.98, -2.49, 13.506], [-5.518, 0.032, 14.252], [-11.856, 0.035, 14.253], [-11.851, -4.954, 14.232], [-18.178, -4.955, 14.235], [-10.311, -4.282, 13.543], [-16.641, -4.279, 13.539], [-3.978, 0.701, 13.545], [-10.31, 0.697, 13.555], [-8.706, -1.819, 14.17], [-8.716, -6.791, 14.172], [-15.046, -6.778, 14.139], [-2.371, -1.806, 14.135], [-8.771, -4.937, 14.239], [-15.102, -4.928, 14.232], [-2.436, 0.046, 14.22], [-8.766, 0.035, 14.229], [-13.464, -2.428, 13.561], [-13.465, -7.415, 13.54], [-7.121, 2.549, 13.538], [-7.122, -2.436, 13.559], [-11.901, -1.841, 14.263], [-11.906, -6.828, 14.247], [-5.565, 3.141, 14.243], [-5.56, -1.846, 14.261], [-20.337, 1.631, 17.324], [-17.206, -0.824, 17.358], [-18.012, -5.171, 17.366], [-21.138, -2.756, 17.351], [-21.979, -7.089, 17.361], [-25.121, -4.562, 17.358], [-25.9, -8.949, 17.337], [-29.087, -6.442, 17.347], [-21.904, -0.417, 18.844], [-18.739, -2.876, 18.918], [-25.884, -2.258, 18.878], [-22.714, -4.774, 18.901], [-23.51, -9.139, 18.91], [-26.665, -6.634, 18.855], [-14.776, -1.039, 18.846], [-17.95, 1.474, 18.909], [-12.227, -0.997, 21.314], [-15.393, 1.496, 21.314], [-16.184, -2.867, 21.314], [-19.35, -0.374, 21.314], [-20.141, -4.737, 21.314], [-23.307, -2.244, 21.314], [-24.098, -6.607, 21.314], [-27.264, -4.113, 21.314], [-20.141, 1.912, 22.825], [-16.976, -0.581, 22.825], [-17.767, -4.944, 22.825], [-20.933, -2.451, 22.825], [-21.724, -6.814, 22.825], [-24.89, -4.321, 22.825], [-25.681, -8.684, 22.825], [-28.847, -6.191, 22.825], [-21.724, -0.166, 25.096], [-18.559, -2.659, 25.096], [-25.681, -2.036, 25.096], [-22.516, -4.529, 25.096], [-23.307, -8.892, 25.096], [-26.473, -6.399, 25.096], [-14.602, -0.789, 25.096], [-17.767, 1.704, 25.096], [-12.227, -0.997, 26.606], [-15.393, 1.496, 26.606], [-16.184, -2.867, 26.606], [-19.35, -0.374, 26.606], [-20.141, -4.737, 26.606], [-23.307, -2.244, 26.606], [-24.098, -6.607, 26.606], [-27.264, -4.113, 26.606]]}, "notes_on_the_results": {"warnings": ["The face's reconstructions come from short searches, so the film or the bare face may prefer yet another.", "The film lies far from the ceramic, and its relaxation tested each atom's force but not the net pull on the film. So it may lie a little high, which would make the work to part a little low."], "why_null": "Values of first_layer_above_highest_ceramic_atom_angstrom and first_layer_to_nearest_ceramic_atom that aren't known to be sound are left out."}, "run_times": ["search of a film's placings with PET-MAD (176 atoms): 107 s on 16 vCPUs (AMD EPYC).", "r²SCAN+rVV10 relaxation of a slab, 5 runs (48 to 176 atoms): 48 to 662 s each on 16 vCPUs (AMD EPYC, Intel Xeon).", "r²SCAN+rVV10 single point of a bare slab, 2 runs (128 atoms): 59 to 69 s each on 16 vCPUs (AMD EPYC).", "r²SCAN+rVV10 single point of a bare film in the DFT code, 2 runs (48 atoms): 48 to 144 s each on 16 vCPUs (AMD EPYC, Intel Xeon).", "r²SCAN+rVV10 single point of a joined cell, 2 runs (176 atoms): 112 to 224 s each on 16 vCPUs (AMD EPYC, Intel Xeon).", "r²SCAN+rVV10 single point of a crystal (16 atoms): 12 s on 16 vCPUs (Intel Xeon).", "HSE06 single point of a crystal (16 atoms): 16 s on 16 vCPUs (AMD EPYC).", "search of a film's placings with PET-MAD (176 atoms): 72 s on 16 vCPUs (AMD EPYC).", "r²SCAN+rVV10 relaxation of a joined cell (176 atoms): 254 s on 16 vCPUs (AMD EPYC).", "r²SCAN+rVV10 relaxation of a bare slab, 2 runs (128 atoms): 136 to 338 s each on 16 vCPUs (AMD EPYC, Intel Xeon).", "r²SCAN+rVV10 relaxation of a bare film in the DFT code, 2 runs (48 atoms): 154 to 283 s each on 16 vCPUs (Intel Xeon)."]}